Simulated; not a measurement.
{"formula": "Rb4Au2BrCl", "space_group": "P2/m", "property": "point defect", "of": {"defect": "Br vacancy"}, "method": {"name": "r²SCAN+rVV10 supercell at one k-point, searched from several starting structures in PBEsol, corrected for its size, and set against HSE06's band edges", "program": "VASP 6.6.1, with our DFT code for the band edges and the permittivity, and pydefect 0.10.1 for the correction", "known_error": "Seven anion vacancies' levels were 0.6 eV from measured ones on average; formation energies were 0.5 eV off for Schottky and Frenkel pairs, nearly all in halides, and a like calculation of neutral oxygen vacancies was 0.8 eV off."}, "notes": ["Charges from +3 to −1 were calculated, in a supercell of 48 atoms whose images lie 9.7 Å apart. There, at one mean-value k-point, away from Γ, VASP relaxed eleven defect structures with PBEsol, and then, with r²SCAN+rVV10, the best at each charge that the defect held. A relaxation stops, often at its first step in the second functional, once it is predicted to gain under 4 meV more in the first or 8 meV in the second, and that gain is counted. One that runs out of steps may have up to 50 meV left. The size correction (after Kumagai and Oba) uses a static permittivity of 5.1 to 5.2 by axis.", "The remaining notes are on the crystal's structure and ground state.", "In our tests on compounds of Rh, Ir, Pd, Pt or Au with oxygen or a halogen, the gap in r²SCAN+rVV10 was typically 30 to 50% narrower than HSE06's, which may itself be too wide."], "caution": "Some of these results are doubtful; see the notes after them.", "values": {"stable_charges": null, "transition_levels": null, "formation_energy_with_fermi_level_at_valence_band_top_eV": null, "formation_energy_with_fermi_level_in_mid_gap_eV": null}, "structure": {"cell": {"a": 8.243, "b": 4.756, "c": 8.399, "beta": 109.07}, "sites": [["Rb", "2m", 0.254, 0, 0.7433], ["Rb", "2n", 0.2597, 0.5, 0.261], ["Au", "1a", 0, 0, 0], ["Au", "1e", 0.5, 0.5, 0], ["Br", "1f", 0, 0.5, 0.5], ["Cl", "1g", 0.5, 0, 0.5]], "relaxed_in": "r²SCAN+rVV10", "starting_structure": "a calculated one from the Alexandria database"}, "ground_state": {"method": "r²SCAN+rVV10", "program": "our DFT code", "energy_above_hull_meV_per_atom": 65, "magnetic_order": "none"}, "notes_on_the_results": {"notes": ["The band edges are HSE06's, by our DFT code, 3.3 eV apart. Aligned by the mean electrostatic potential, HSE06's valence-band top lies 0.02 eV above r²SCAN+rVV10's, and its conduction-band bottom 0.24 eV above r²SCAN+rVV10's, whose gap is 3.04 eV with the supercell's settings. These values leave out spin–orbit coupling, which narrows the ground state's gap by 0.04 eV. Unless it is said below, a deep level stays put while those edges move, so its depth changes by that edge's shift.", "The defect's levels aren't settled, since at a charge of +3 the whole cell rearranged. Started from the same rearrangement, the perfect supercell gains nothing that matters in PBEsol, so the rearrangement is the defect's own, and reaches too far for this cell.", "The study goes on without counting those runs of the defect, so none of the numbers below is settled. That leaves no calculated state at a charge of +3, though one there may be stable. It may lie far lower, so any formation energy below may be far too high, and any charge beyond those that were calculated is a guess. As the Fermi level rises through the gap, the defect's charge goes from +1 to 0. (+1/0) lies 2.39 eV above the valence-band top and 0.87 eV below the conduction-band bottom.", "At a charge of +1, its 6 nearest Rb (at first 3.38 Å away) move about 0.15 Å outwards. At a charge of 0, with one unpaired electron and 75% of the atoms' spin on six Rb, its 6 nearest Rb (at first 3.38 Å away) move by under 0.05 Å on average.", "Formation energy, not settled: −0.57 eV with the Fermi level in mid-gap (−2.20 eV at the valence-band top and 0.19 eV at the conduction-band bottom), under the conditions of growth that favour the defect most, with a chemical potential, counted from the element at 0 K, of −3.92 eV for Br, in equilibrium with solid RbAu from Alexandria, solid RbBr from the Materials Project and solid Rb₅Au₄ from OQMD. Under the conditions that favour it least, it costs 0.05 eV more. Where the energy is below zero, the defect would form until it had moved the Fermi level. These energies put the crystal 65 meV per atom above its competing phases of other formulas, so it is taken as level with them, which narrows the chemical potentials' range or fixes them.", "At a charge of 0 the defect can capture a hole from the valence-band top, which frees 2.39 eV. Its luminescence isn't settled, since its levels aren't, so these numbers are only for information. The atoms then move, by 6.8 amu^½ Å in mass-weighted distance, and give 0.43 eV to phonons, so the emission peaks at 1.95 eV. Of that relaxation, 0.21 eV is the correction for the cell's size, mostly for the ions' polarisation beyond it. The motion and its forces are only those within the cell. By the forces that set off that motion, the phonons' mean energy is 12 meV, and so the Huang–Rhys factor is 37. That makes the band 0.17 eV wide at half its height in the cold, and 0.36 eV at 300 K. The two states' parabolas cross 2.2 eV up, which is the classical barrier to capture without light. Any error in HSE06's gap passes into these energies.", "At a charge of +3 at least one starting structure didn't settle, or rearranged the whole cell, and is left out.", "These further numbers aren't settled. A state at a charge of +3 isn't counted, since the whole cell rearranged. If it is counted, then by r²SCAN+rVV10's own states, at +3, +1, 0 and −1, (+3/+1) lies 1.28 eV above the valence-band top."]}, "run_times": {"this_property": ["Our DFT code, r²SCAN single point, 2 runs (8 atoms): 7 s (32 k-points) and 20 s (120 k-points) on 4 vCPUs (Intel Xeon).", "Our DFT code, r²SCAN single point with band energies (8 atoms, 32 k-points, bands at 90 k-points): 10 s on 16 vCPUs (Intel Xeon).", "Our DFT code, r²SCAN single point with band energies, 2 runs (8 atoms): 14 s (32 k-points, bands at 45 k-points) and 14 s (54 k-points, bands at 4 k-points) on 4 vCPUs (Intel Xeon).", "Our DFT code, HSE06 single point with band energies (8 atoms, 16 k-points, bands at 4 k-points): 45 s on 16 vCPUs (Intel Xeon).", "Our DFT code, r²SCAN DFPT Γ-point phonons, permittivity and Born charges with their ground state (8 atoms, 32 k-points, further k-points of its own for the field's response): 27 s on 16 vCPUs (Intel Xeon).", "pydefect, finite-size charge corrections, 14 runs: 2 s each on 4 vCPUs (AMD EPYC), summing to 28 s.", "Its runs, timed or not, include those on the perfect crystal, and any on an element, but not those behind its hull of competing phases."]}}